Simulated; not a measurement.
{"formula": "BaGaAlSe4", "space_group": "P4/nbm", "property": "electronic permittivity and Born charges", "method": {"name": "HSE06 perturbation theory, with the ions held, on the structure from r²SCAN+rVV10", "program": "dft", "known_error": "In our tests of HSE06 on 19 crystals without moments, the electronic permittivity was typically 2% from the measured one, and at worst 35% too low."}, "notes": ["The indices and the reflectance, at normal incidence, hold well below the gap and above the vibrations, and the polarisability is by Clausius and Mossotti's relation. A single permittivity is a mean over directions, and the single index and the reflectance follow from the mean electronic permittivity. The principal indices are listed lowest first, and the birefringence is their spread.", "Tensors have x along a and y in the plane of a and b, and a Born tensor is that of the atom at its site's listed position, with a row for each direction of the field.", "The structure's stability wasn't tested in HSE06.", "The remaining notes are on the crystal's structure and ground state.", "The gap in r²SCAN+rVV10 is typically 20 to 30% too narrow, by our tests."], "values": {"electronic_permittivity": 5.1, "refractive_index": 2.26, "principal_refractive_indices": [2.194, 2.194, 2.384], "birefringence": 0.19, "reflectance_below_the_gap": 0.149, "electronic_polarisability_Å3_per_formula_unit": 27.6, "electronic_permittivity_tensor": [[4.81, 0, 0], [0, 4.81, 0], [0, 0, 5.68]], "born_charges_e": [{"site": "Ba", "mean": 2.66, "tensor": [[3.03, 0, 0], [0, 3.03, 0], [0, 0, 1.92]]}, {"site": "Ga", "mean": 2.68, "tensor": [[2.04, 0, 0], [0, 2.04, 0], [0, 0, 3.97]]}, {"site": "Al", "mean": 2.16, "tensor": [[1.79, 0, 0], [0, 1.79, 0], [0, 0, 2.91]]}, {"site": "Se", "mean": -1.88, "tensor": [[-1.72, 0.28, -0.29], [0.28, -1.72, 0.29], [-0.21, 0.21, -2.2]]}]}, "structure": {"origin_choice": 2, "cell": {"a": 8.032, "c": 6.203}, "sites": [["Ba", "2a", 0.25, 0.25, 0], ["Ga", "2d", 0.75, 0.25, 0.5], ["Al", "2c", 0.75, 0.25, 0], ["Se", "8m", 0.0876, 0.9124, 0.2482]], "relaxed_in": "r²SCAN+rVV10", "starting_structure": "a calculated one, made by putting other elements into a structure from the Materials Project or the Crystallography Open Database and relaxing it with the learned potential PET-OMat"}, "ground_state": {"method": "r²SCAN+rVV10", "program": "dft", "energy_above_hull_meV_per_atom": 6, "magnetic_order": "none"}, "run_times": {"this_property": ["HSE06 single point (14 atoms, 3×3×3 k-mesh): 65 s on 16 vCPUs (Intel Xeon).", "HSE06 DFPT permittivity and Born charges with their ground state (14 atoms, 3×3×3 k-mesh, further k-points of its own for the field's response): 93 s on 32 vCPUs (Intel Xeon).", "Together these used 67 vCPU-minutes."]}}